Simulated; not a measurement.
{"formula": "MgIn4", "space_group": "P4/mmm", "property": "relaxed structure and formation energy", "method": {"name": "r²SCAN", "program": "dft", "known_error": "On alloys and other crystals with few anions or none in our tests, it missed measured formation enthalpies by 0.05 eV per atom and volumes by 1.5% on average. Its competing phases and elements may have used any of our builds. Put on one zero, their energies agreed within 0.13 meV per atom in nine of ten, but about one magnetic run in fifty ended in another state."}, "notes": ["A learned potential took the relaxation's first steps, and DFT finished it. No distortion of lower symmetry was looked for, except any that an order of spins or orbitals brings, so the crystal may be unstable against one.", "The hull is built from a list of measured and predicted phases of these elements, in the same method. Most of those were relaxed by a learned potential and then loosely by DFT, which in a few left the potential's cell as it was.", "The states at the Fermi level are averaged over about 0.1 eV.", "A label such as Mg1 counts that element's sites, in the structure's order.", "The formation energy is relative to hcp Mg and tetragonal In."], "values": {"formation_energy_eV_per_atom": -0.053, "energy_above_hull_meV_per_atom": 20, "cohesive_energy_eV_per_atom": 2.31, "band_gap_eV": 0.0, "states_at_fermi_level_per_eV_per_atom": 0.38, "unenhanced_sommerfeld_coefficient_mJ_per_K2_per_mol_of_atoms": 0.9, "density_g_per_cm3": 6.5, "volume_Å3_per_atom": 24.69, "magnetic_order": "none", "dimensions_of_bonding": 3, "is_polar": false, "nearest_neighbours_Å": {"In–In": 3.22, "Mg–In": 3.22}, "neighbours": {"Mg1 and Mg2": "12 In at 3.22 to 3.27 Å [cuboctahedron]", "In1 and In2": "12 In at 3.22 to 3.40 Å [cuboctahedron]", "In3 and In7": "8 In at 3.22 to 3.27 Å and 4 Mg at 3.26 to 3.27 Å [cuboctahedron]", "In4 and In5": "4 Mg at 3.22 Å and 8 In at 3.26 to 3.28 Å [cuboctahedron]", "In6": "10 In (4 at 3.22, 2 at 3.28 and 4 at 3.40 Å) and 2 Mg at 3.27 Å [cuboctahedron]"}, "lowest_mixture_of_other_formulas": [{"formula": "Mg2In5", "space_group": "P4/mbm", "share_of_atoms": 0.7, "formation_energy_eV_per_atom": -0.096, "structure_is_by_analogy": true}, {"formula": "In", "space_group": "Cmce", "share_of_atoms": 0.3, "formation_energy_eV_per_atom": -0.019, "lies_below_the_elements_reference": true, "structure_is_by_analogy": true}], "energy_above_that_mixture_meV_per_atom": 20}, "structure": {"cell": {"a": 4.559, "c": 23.765}, "sites": [["Mg", "2g", 0, 0, 0.2047], ["Mg", "2g", 0, 0, 0.4017], ["In", "1a", 0, 0, 0], ["In", "1c", 0.5, 0.5, 0], ["In", "2e", 0, 0.5, 0.5], ["In", "2h", 0.5, 0.5, 0.2049], ["In", "2h", 0.5, 0.5, 0.4017], ["In", "4i", 0, 0.5, 0.106], ["In", "4i", 0, 0.5, 0.3029]], "relaxed_in": "r²SCAN", "before_relaxation": {"source": "a guess, made by putting other elements into another crystal's structure, and relaxing or resizing it with learned potentials", "space_group": "P4/mmm", "cell": {"a": 4.566, "c": 23.493}, "sites": [["Mg", "2g", 0, 0, 0.2061], ["Mg", "2g", 0, 0, 0.4016], ["In", "1a", 0, 0, 0], ["In", "1c", 0.5, 0.5, 0], ["In", "2e", 0, 0.5, 0.5], ["In", "2h", 0.5, 0.5, 0.2046], ["In", "2h", 0.5, 0.5, 0.4017], ["In", "4i", 0, 0.5, 0.1057], ["In", "4i", 0, 0.5, 0.3034]]}}, "notes_on_the_results": {"notes": ["Another structure of this formula, one from Alexandria in space group I4/m, lies 7 meV per atom above the crystal.", "The relaxed crystal is itself among the listed phases, one built by analogy with a form of Mg₄TlIn₁₅.", "No moments survive from a start with parallel spins."]}, "run_times": {"relaxation_and_ground_state": ["The learned potential PET-MAD, first guess at the structure, which DFT may not use (20 atoms): 12 s on 4 vCPUs (Intel Xeon).", "r²SCAN single point, 3 runs (20 atoms): from 14 s (64 k-points, light settings) to 27 s (64 k-points, spin-polarised, light settings) on 4 vCPUs (AMD EPYC), summing to 64 s.", "r²SCAN relaxation, 2 runs (20 atoms): 31 s (196 k-points, 7 steps) and 57 s (72 k-points, 17 steps) on 16 vCPUs (AMD EPYC).", "r²SCAN single point with band energies (20 atoms, 98 k-points, bands at 57 k-points): 18 s on 16 vCPUs (AMD EPYC).", "Together these used 33 vCPU-minutes."]}}